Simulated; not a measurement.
{"material": "amorphous Ga₀.₇Y₀.₃O₁.₅ on 4H-SiC", "family": "amorphous insulators on GaN and silicon carbide", "design": {"channel": "4H-SiC", "host": "Ga", "guest": "Y", "share": 0.3, "nitrogen": 0}, "what": "one periodic stack of amorphous Ga₀.₇Y₀.₃O₁.₅ and 4H-SiC(0001), with two interfaces", "formula": "Ga31Y13C120H24O78Si120", "method": "Quenched from the melt with the learned potential PET-MAD, and partly relaxed in r²SCAN with the channel's inner planes held. The barriers use this stack's line-up, HSE06 edges for the channel, and dielectric-dependent PBE0 edges for the vibrating glass. The channel is two mirrored halves, whose backs are capped with hydrogen and face each other across a gap.", "check_against_measurements": {"summary": "Barriers for holes were compared with 18 photoemission values from three groups, mostly of simple oxides on GaN. A change of insulator within one group's values was 0.63 eV off, against 1.03 eV for predicting no change, but among the metal oxides alone it was hardly better than predicting no change. Barriers for electrons failed the same check (1.6 eV off, no better than no change), and oxynitrides, the interface's own dipole and the other properties are unchecked.", "properties": {"barrier for holes": {"bar": "missed, with an error in a change of 0.63 eV, where 0.5 was allowed and predicting no change gives 1.03", "least_change_taken_as_resolved": "0.65 eV"}}, "failed": {"barrier for electrons": "an error in a change of 1.63 eV, against a bar of 0.50 and 1.60 for predicting no change"}}, "known_limit": "Against 12 measured cases on GaN and SiC, ten of this method's conduction edges were within about 0.8 eV, as often high as low. MgO's was about 3 eV too low, and that of an oxide of Al and Ti 1.5 eV too high. So a change in the barrier for electrons between insulators was no better than predicting none.", "caveats": ["By our own rule, a cell is partly crystallised if its cations' strongest Bragg peak is over half a perfect crystal's. Glassy ones have 0.15 to 0.4 of it, and some lie between.", "The hybrid's gaps of these glasses can miss those of real films by about 2 eV either way. Silica's is 9.9 eV against a measured 8.9 (Afanas'ev and Stesmans, 2000), and MgO's barriers on GaN are 2.3 eV for holes and 0.1 for electrons, against a measured 1.2 and 2.8 (Supardan and colleagues, 2019)."], "quench_ps": 14.1, "partly_crystallised": false, "strongest_bragg_peak_of_the_cations": 0.237, "barriers_ev": {"electrons": 0.264, "holes": 1.81}, "r2scan_gap_at_one_k_point_ev": 2.775, "largest_force_left_ev_angstrom": 0.038, "structure_from_learned_potential": {"lattice_angstrom": [[9.228, 5.328, 0.0], [-9.228, 5.328, 0.0], [0.0, 0.0, 45.474]], "sites_fractional": [["Si", 0.0001, 0.4996, 0.6013], ["Si", 0.1636, 0.8322, 0.6028], ["Si", 0.9993, 0.9968, 0.6038], ["Si", 0.1697, 0.3332, 0.6011], ["Si", 0.3315, 0.6649, 0.602], ["Si", 0.3309, 0.1655, 0.6024], ["Si", 0.5003, 0.4999, 0.6034], ["Si", 0.6632, 0.8332, 0.6036], ["Si", 0.4983, 0.0001, 0.6024], ["Si", 0.664, 0.3304, 0.6019], ["Si", 0.8354, 0.6704, 0.6031], ["Si", 0.8347, 0.1664, 0.6017], ["C", 0.1656, 0.6667, 0.5884], ["C", 0.3317, 0.9995, 0.5891], ["C", 0.1649, 0.1644, 0.5889], ["C", 0.3349, 0.4997, 0.5884], ["C", 0.4984, 0.8334, 0.5889], ["C", 0.4985, 0.3326, 0.5888], ["C", 0.6668, 0.6676, 0.5898], ["C", 0.8326, 0.9985, 0.5897], ["C", 0.6675, 0.1658, 0.5886], ["C", 0.8318, 0.5002, 0.5896], ["C", 0.9994, 0.8333, 0.5884], ["C", 0.0011, 0.3326, 0.5884], ["Si", 0.1666, 0.667, 0.5471], ["Si", 0.3329, 0.9998, 0.5474], ["Si", 0.1663, 0.1659, 0.5472], ["Si", 0.3339, 0.5, 0.5471], ["Si", 0.4998, 0.8335, 0.5474], ["Si", 0.4996, 0.3333, 0.5473], ["Si", 0.6667, 0.667, 0.5478], ["Si", 0.833, 0.9993, 0.5476], ["Si", 0.6667, 0.1663, 0.5471], ["Si", 0.8329, 0.5004, 0.5474], ["Si", 0.9997, 0.8333, 0.5472], ["Si", 0.0002, 0.3331, 0.5468], ["C", 0.1667, 0.5, 0.5335], ["C", 0.3333, 0.8333, 0.5335], ["C", 0.1667, 1.0, 0.5335], ["C", 0.3333, 0.3333, 0.5335], ["C", 0.5, 0.6667, 0.5335], ["C", 0.5, 0.1667, 0.5335], ["C", 0.6667, 0.5, 0.5335], ["C", 0.8333, 0.8333, 0.5335], ["C", 0.6667, 1.0, 0.5335], ["C", 0.8333, 0.3333, 0.5335], ["C", 0.0, 0.6667, 0.5335], ["C", 0.0, 0.1667, 0.5335], ["Si", 0.1667, 0.5, 0.4919], ["Si", 0.3333, 0.8333, 0.4919], ["Si", 0.1667, 1.0, 0.4919], ["Si", 0.3333, 0.3333, 0.4919], ["Si", 0.5, 0.6667, 0.4919], ["Si", 0.5, 0.1667, 0.4919], ["Si", 0.6667, 0.5, 0.4919], ["Si", 0.8333, 0.8333, 0.4919], ["Si", 0.6667, 1.0, 0.4919], ["Si", 0.8333, 0.3333, 0.4919], ["Si", 0.0, 0.6667, 0.4919], ["Si", 0.0, 0.1667, 0.4919], ["C", 0.1667, 0.6667, 0.478], ["C", 0.3333, 0.0, 0.478], ["C", 0.1667, 0.1667, 0.478], ["C", 0.3333, 0.5, 0.478], ["C", 0.5, 0.8333, 0.478], ["C", 0.5, 0.3333, 0.478], ["C", 0.6667, 0.6667, 0.478], ["C", 0.8333, 0.0, 0.478], ["C", 0.6667, 0.1667, 0.478], ["C", 0.8333, 0.5, 0.478], ["C", 0.0, 0.8333, 0.478], ["C", 0.0, 0.3333, 0.478], ["Si", 0.1667, 0.6667, 0.4365], ["Si", 0.3333, 0.0, 0.4365], ["Si", 0.1667, 0.1667, 0.4365], ["Si", 0.3333, 0.5, 0.4365], ["Si", 0.5, 0.8333, 0.4365], ["Si", 0.5, 0.3333, 0.4365], ["Si", 0.6667, 0.6667, 0.4365], ["Si", 0.8333, 0.0, 0.4365], ["Si", 0.6667, 0.1667, 0.4365], ["Si", 0.8333, 0.5, 0.4365], ["Si", 0.0, 0.8333, 0.4365], ["Si", 0.0, 0.3333, 0.4365], ["C", 1.0, 0.5, 0.4228], ["C", 0.1667, 0.8333, 0.4228], ["C", 0.0, 0.0, 0.4228], ["C", 0.1667, 0.3333, 0.4228], ["C", 0.3333, 0.6667, 0.4228], ["C", 0.3333, 0.1667, 0.4228], ["C", 0.5, 0.5, 0.4228], ["C", 0.6667, 0.8333, 0.4228], ["C", 0.5, 1.0, 0.4228], ["C", 0.6667, 0.3333, 0.4228], ["C", 0.8333, 0.6667, 0.4228], ["C", 0.8333, 0.1667, 0.4228], ["Si", 1.0, 0.5, 0.3812], ["Si", 0.1667, 0.8333, 0.3812], ["Si", 0.0, 0.0, 0.3812], ["Si", 0.1667, 0.3333, 0.3812], ["Si", 0.3333, 0.6667, 0.3812], ["Si", 0.3333, 0.1667, 0.3812], ["Si", 0.5, 0.5, 0.3812], ["Si", 0.6667, 0.8333, 0.3812], ["Si", 0.5, 1.0, 0.3812], ["Si", 0.6667, 0.3333, 0.3812], ["Si", 0.8333, 0.6667, 0.3812], ["Si", 0.8333, 0.1667, 0.3812], ["C", 0.1667, 0.6667, 0.3673], ["C", 0.3333, 0.0, 0.3673], ["C", 0.1667, 0.1667, 0.3673], ["C", 0.3333, 0.5, 0.3673], ["C", 0.5, 0.8333, 0.3673], ["C", 0.5, 0.3333, 0.3673], ["C", 0.6667, 0.6667, 0.3673], ["C", 0.8333, 0.0, 0.3673], ["C", 0.6667, 0.1667, 0.3673], ["C", 0.8333, 0.5, 0.3673], ["C", 0.0, 0.8333, 0.3673], ["C", 0.0, 0.3333, 0.3673], ["H", 0.1667, 0.6667, 0.3438], ["H", 0.3333, 0.0, 0.3438], ["H", 0.1667, 0.1667, 0.3438], ["H", 0.3333, 0.5, 0.3438], ["H", 0.5, 0.8333, 0.3438], ["H", 0.5, 0.3333, 0.3438], ["H", 0.6667, 0.6667, 0.3438], ["H", 0.8333, 0.0, 0.3438], ["H", 0.6667, 0.1667, 0.3438], ["H", 0.8333, 0.5, 0.3438], ["H", 0.0, 0.8333, 0.3438], ["H", 0.0, 0.3333, 0.3438], ["Si", 0.0024, 0.5028, 0.001], ["Si", 0.1699, 0.839, 0.0006], ["Si", 0.9969, 0.0008, 0.9997], ["Si", 0.1677, 0.3337, 0.9994], ["Si", 0.3383, 0.6706, 0.9987], ["Si", 0.3298, 0.1673, 0.9994], ["Si", 0.5015, 0.5041, 0.9987], ["Si", 0.6665, 0.8413, 0.9993], ["Si", 0.501, 0.0041, 0.0004], ["Si", 0.6656, 0.3375, 0.9999], ["Si", 0.8366, 0.6717, 0.0007], ["Si", 0.8323, 0.1745, 0.9989], ["C", 0.1702, 0.6705, 0.0134], ["C", 0.335, 0.0044, 0.0137], ["C", 0.1652, 0.1673, 0.0137], ["C", 0.3345, 0.5023, 0.0128], ["C", 0.4999, 0.8373, 0.0139], ["C", 0.4983, 0.3361, 0.0129], ["C", 0.668, 0.6718, 0.0126], ["C", 0.8328, 0.0061, 0.0131], ["C", 0.6661, 0.1711, 0.0138], ["C", 0.8338, 0.5026, 0.0138], ["C", 0.0017, 0.8367, 0.0143], ["C", 0.0019, 0.336, 0.0135], ["Si", 0.1677, 0.6673, 0.0552], ["Si", 0.3336, 0.0009, 0.0554], ["Si", 0.1664, 0.1667, 0.0552], ["Si", 0.3335, 0.5004, 0.0549], ["Si", 0.4999, 0.834, 0.0553], ["Si", 0.4994, 0.3338, 0.055], ["Si", 0.6667, 0.6676, 0.0549], ["Si", 0.8331, 0.0013, 0.0549], ["Si", 0.6666, 0.1673, 0.0553], ["Si", 0.8333, 0.5003, 0.0554], ["Si", 0.0003, 0.834, 0.0556], ["Si", 0.0003, 0.3334, 0.0552], ["C", 0.1667, 0.5, 0.0691], ["C", 0.3333, 0.8333, 0.0691], ["C", 0.1667, 1.0, 0.0691], ["C", 0.3333, 0.3333, 0.0691], ["C", 0.5, 0.6667, 0.0691], ["C", 0.5, 0.1667, 0.0691], ["C", 0.6667, 0.5, 0.0691], ["C", 0.8333, 0.8333, 0.0691], ["C", 0.6667, 1.0, 0.0691], ["C", 0.8333, 0.3333, 0.0691], ["C", 0.0, 0.6667, 0.0691], ["C", 0.0, 0.1667, 0.0691], ["Si", 0.1667, 0.5, 0.1107], ["Si", 0.3333, 0.8333, 0.1107], ["Si", 0.1667, 1.0, 0.1107], ["Si", 0.3333, 0.3333, 0.1107], ["Si", 0.5, 0.6667, 0.1107], ["Si", 0.5, 0.1667, 0.1107], ["Si", 0.6667, 0.5, 0.1107], ["Si", 0.8333, 0.8333, 0.1107], ["Si", 0.6667, 1.0, 0.1107], ["Si", 0.8333, 0.3333, 0.1107], ["Si", 0.0, 0.6667, 0.1107], ["Si", 0.0, 0.1667, 0.1107], ["C", 0.1667, 0.6667, 0.1246], ["C", 0.3333, 0.0, 0.1246], ["C", 0.1667, 0.1667, 0.1246], ["C", 0.3333, 0.5, 0.1246], ["C", 0.5, 0.8333, 0.1246], ["C", 0.5, 0.3333, 0.1246], ["C", 0.6667, 0.6667, 0.1246], ["C", 0.8333, 0.0, 0.1246], ["C", 0.6667, 0.1667, 0.1246], ["C", 0.8333, 0.5, 0.1246], ["C", 0.0, 0.8333, 0.1246], ["C", 0.0, 0.3333, 0.1246], ["Si", 0.1667, 0.6667, 0.1661], ["Si", 0.3333, 0.0, 0.1661], ["Si", 0.1667, 0.1667, 0.1661], ["Si", 0.3333, 0.5, 0.1661], ["Si", 0.5, 0.8333, 0.1661], ["Si", 0.5, 0.3333, 0.1661], ["Si", 0.6667, 0.6667, 0.1661], ["Si", 0.8333, 0.0, 0.1661], ["Si", 0.6667, 0.1667, 0.1661], ["Si", 0.8333, 0.5, 0.1661], ["Si", 0.0, 0.8333, 0.1661], ["Si", 0.0, 0.3333, 0.1661], ["C", 1.0, 0.5, 0.1798], ["C", 0.1667, 0.8333, 0.1798], ["C", 0.0, 0.0, 0.1798], ["C", 0.1667, 0.3333, 0.1798], ["C", 0.3333, 0.6667, 0.1798], ["C", 0.3333, 0.1667, 0.1798], ["C", 0.5, 0.5, 0.1798], ["C", 0.6667, 0.8333, 0.1798], ["C", 0.5, 1.0, 0.1798], ["C", 0.6667, 0.3333, 0.1798], ["C", 0.8333, 0.6667, 0.1798], ["C", 0.8333, 0.1667, 0.1798], ["Si", 1.0, 0.5, 0.2215], ["Si", 0.1667, 0.8333, 0.2215], ["Si", 0.0, 0.0, 0.2215], ["Si", 0.1667, 0.3333, 0.2215], ["Si", 0.3333, 0.6667, 0.2215], ["Si", 0.3333, 0.1667, 0.2215], ["Si", 0.5, 0.5, 0.2215], ["Si", 0.6667, 0.8333, 0.2215], ["Si", 0.5, 1.0, 0.2215], ["Si", 0.6667, 0.3333, 0.2215], ["Si", 0.8333, 0.6667, 0.2215], ["Si", 0.8333, 0.1667, 0.2215], ["C", 0.1667, 0.6667, 0.2353], ["C", 0.3333, 0.0, 0.2353], ["C", 0.1667, 0.1667, 0.2353], ["C", 0.3333, 0.5, 0.2353], ["C", 0.5, 0.8333, 0.2353], ["C", 0.5, 0.3333, 0.2353], ["C", 0.6667, 0.6667, 0.2353], ["C", 0.8333, 0.0, 0.2353], ["C", 0.6667, 0.1667, 0.2353], ["C", 0.8333, 0.5, 0.2353], ["C", 0.0, 0.8333, 0.2353], ["C", 0.0, 0.3333, 0.2353], ["H", 0.1667, 0.6667, 0.2589], ["H", 0.3333, 0.0, 0.2589], ["H", 0.1667, 0.1667, 0.2589], ["H", 0.3333, 0.5, 0.2589], ["H", 0.5, 0.8333, 0.2589], ["H", 0.5, 0.3333, 0.2589], ["H", 0.6667, 0.6667, 0.2589], ["H", 0.8333, 0.0, 0.2589], ["H", 0.6667, 0.1667, 0.2589], ["H", 0.8333, 0.5, 0.2589], ["H", 0.0, 0.8333, 0.2589], ["H", 0.0, 0.3333, 0.2589], ["O", 0.1494, 0.8241, 0.6386], ["Y", 0.6741, 0.0129, 0.6694], ["O", 0.8537, 0.5728, 0.855], ["O", 0.3691, 0.4918, 0.7987], ["O", 0.8265, 0.2002, 0.9634], ["O", 0.5336, 0.3703, 0.8535], ["Ga", 0.6351, 0.2258, 0.7248], ["O", 0.2336, 0.2566, 0.8564], ["O", 0.6135, 0.0071, 0.8554], ["O", 0.9903, 0.9939, 0.964], ["Ga", 0.8289, 0.5056, 0.8929], ["O", 0.5043, 0.1924, 0.9197], ["Ga", 0.3802, 0.5502, 0.933], ["O", 0.4229, 0.6909, 0.7544], ["O", 0.5003, 0.2547, 0.7433], ["Ga", 0.9266, 0.4455, 0.7271], ["Ga", 0.2975, 0.3023, 0.6671], ["O", 0.6507, 0.8369, 0.6397], ["Ga", 0.5133, 0.8646, 0.9367], ["Ga", 0.6855, 0.5104, 0.8318], ["Ga", 0.8042, 0.5938, 0.7734], ["O", 0.4322, 0.0343, 0.8074], ["O", 0.7576, 0.116, 0.7978], ["O", 0.3267, 0.6586, 0.6375], ["O", 0.4213, 0.5769, 0.8606], ["O", 0.6529, 0.3207, 0.638], ["O", 0.1695, 0.331, 0.6378], ["O", 0.9186, 0.2111, 0.8616], ["O", 0.08, 0.3087, 0.8052], ["Ga", 0.731, 0.7834, 0.7257], ["O", 0.1705, 0.6385, 0.8022], ["O", 0.1711, 0.8398, 0.9642], ["O", 0.3705, 0.7749, 0.6925], ["O", 0.9026, 0.9895, 0.8278], ["Y", 0.035, 0.0478, 0.8743], ["O", 0.0144, 0.6401, 0.9104], ["Ga", 0.7458, 0.1397, 0.8815], ["Ga", 0.5404, 0.3783, 0.9338], ["Ga", 0.2114, 0.6897, 0.899], ["O", 0.467, 0.3113, 0.6839], ["O", 0.3138, 0.1569, 0.963], ["O", 0.2558, 0.8152, 0.7461], ["Ga", 0.4902, 0.1725, 0.6601], ["O", 0.5053, 0.0093, 0.9636], ["Y", 0.4717, 0.4306, 0.7285], ["O", 0.3617, 0.6776, 0.9628], ["O", 0.1283, 0.1956, 0.6897], ["O", 0.0346, 0.413, 0.6907], ["Ga", 0.3285, 0.0216, 0.9302], ["Ga", 0.5282, 0.6654, 0.7875], ["O", 0.5303, 0.8062, 0.8126], ["Ga", 0.2308, 0.6435, 0.7651], ["Y", 0.7527, 0.7651, 0.9293], ["Ga", 0.2306, 0.3056, 0.7857], ["O", 0.2512, 0.3225, 0.7458], ["O", 0.72, 0.4446, 0.7979], ["Ga", 0.8378, 0.8565, 0.7989], ["O", 0.8136, 0.8584, 0.8868], ["Ga", 0.1388, 0.3523, 0.7178], ["O", 0.6587, 0.3368, 0.9635], ["O", 0.5693, 0.0246, 0.7469], ["Ga", 0.0096, 0.3306, 0.6551], ["Y", 0.6148, 0.7891, 0.8597], ["O", 0.1522, 0.9469, 0.8495], ["Ga", 0.1391, 0.1378, 0.9412], ["Y", 0.484, 0.6634, 0.6721], ["Y", 0.0104, 0.3455, 0.93], ["Y", 0.0665, 0.7345, 0.8316], ["Ga", 0.0334, 0.0534, 0.7181], ["O", 0.781, 0.9054, 0.7624], ["O", 0.9335, 0.6151, 0.7439], ["O", 0.1782, 0.0306, 0.9131], ["Y", 0.351, 0.0558, 0.7645], ["O", 0.3906, 0.3946, 0.9141], ["O", 0.5003, 0.5008, 0.6395], ["O", 0.2748, 0.1662, 0.7944], ["O", 0.1666, 0.3237, 0.9632], ["Y", 0.3477, 0.1426, 0.8369], ["O", 0.6613, 0.8503, 0.9636], ["Ga", 0.014, 0.6762, 0.9493], ["O", 0.0043, 0.4893, 0.6373], ["O", 0.8046, 0.3212, 0.9043], ["O", 0.7654, 0.4072, 0.7035], ["O", 0.6351, 0.6179, 0.6995], ["O", 0.0452, 0.7506, 0.6909], ["O", 0.5686, 0.1167, 0.6904], ["O", 0.8463, 0.1751, 0.639], ["O", 0.1834, 0.6607, 0.8602], ["O", 0.6638, 0.0387, 0.9163], ["O", 0.3244, 0.4611, 0.6932], ["O", 0.0327, 0.1732, 0.9138], ["Y", 0.1703, 0.6678, 0.6689], ["O", 0.5067, 0.5062, 0.9621], ["Ga", 0.0807, 0.794, 0.7307], ["O", 0.3302, 0.1683, 0.639], ["Ga", 0.6611, 0.1842, 0.9398], ["O", 0.8005, 0.2767, 0.7466], ["O", 0.5305, 0.7223, 0.9144], ["O", 0.8961, 0.8833, 0.6993], ["O", 0.8435, 0.679, 0.6398], ["O", 0.6795, 0.6833, 0.8194], ["Ga", 0.9144, 0.1676, 0.8222], ["Ga", 0.3979, 0.4043, 0.8734], ["Ga", 0.9843, 0.842, 0.6633], ["O", 0.1129, 0.4934, 0.7405], ["O", 0.2143, 0.5292, 0.9137], ["O", 0.0065, 0.5109, 0.9648], ["O", 0.8524, 0.6786, 0.9643], ["O", 0.3476, 0.8621, 0.9164], ["O", 0.1356, 0.9833, 0.7381], ["Ga", 0.4628, 0.8463, 0.7283], ["O", 0.9994, 0.9881, 0.6395], ["O", 0.6976, 0.5339, 0.9136], ["Y", 0.6976, 0.4983, 0.67], ["O", 0.9544, 0.1583, 0.7332], ["Ga", 0.5755, 0.9959, 0.8146], ["Y", 0.2261, 0.51, 0.8336], ["Ga", 0.7829, 0.0952, 0.757], ["O", 0.6316, 0.8643, 0.7067], ["O", 0.9426, 0.7658, 0.7923], ["O", 0.5043, 0.0162, 0.6384], ["O", 0.6509, 0.625, 0.7576]]}, "structure_after_r2scan": {"lattice_angstrom": [[9.228, 5.328, 0.0], [-9.228, 5.328, 0.0], [0.0, 0.0, 45.474]], "sites_fractional": [["Si", 0.9996, 0.4987, 0.6016], ["Si", 0.1634, 0.8314, 0.603], ["Si", 0.9981, 0.995, 0.6041], ["Si", 0.1691, 0.3317, 0.6016], ["Si", 0.3315, 0.6638, 0.6022], ["Si", 0.3303, 0.1641, 0.6025], ["Si", 0.4999, 0.4985, 0.6036], ["Si", 0.6624, 0.8316, 0.6039], ["Si", 0.4981, 0.9987, 0.6025], ["Si", 0.6631, 0.3287, 0.6022], ["Si", 0.8349, 0.6688, 0.6034], ["Si", 0.8335, 0.165, 0.6019], ["C", 0.1654, 0.6657, 0.5887], ["C", 0.3315, 0.9984, 0.5893], ["C", 0.1642, 0.1632, 0.5892], ["C", 0.3341, 0.4983, 0.5887], ["C", 0.498, 0.8321, 0.589], ["C", 0.4979, 0.3313, 0.5889], ["C", 0.6666, 0.6665, 0.59], ["C", 0.8319, 0.9975, 0.5899], ["C", 0.6669, 0.1647, 0.5887], ["C", 0.8313, 0.4987, 0.5898], ["C", 0.9989, 0.832, 0.5886], ["C", 0.0006, 0.3316, 0.5887], ["Si", 0.1665, 0.6668, 0.5473], ["Si", 0.3328, 0.9995, 0.5475], ["Si", 0.1661, 0.1656, 0.5474], ["Si", 0.3338, 0.4997, 0.5473], ["Si", 0.4997, 0.8332, 0.5475], ["Si", 0.4994, 0.3331, 0.5474], ["Si", 0.6667, 0.6668, 0.5479], ["Si", 0.8329, 0.9991, 0.5478], ["Si", 0.6667, 0.1661, 0.5472], ["Si", 0.8328, 0.5001, 0.5476], ["Si", 0.9996, 0.8331, 0.5474], ["Si", 0.0002, 0.3329, 0.5471], ["C", 0.1667, 0.5, 0.5335], ["C", 0.3333, 0.8333, 0.5335], ["C", 0.1667, 1.0, 0.5335], ["C", 0.3333, 0.3333, 0.5335], ["C", 0.5, 0.6667, 0.5335], ["C", 0.5, 0.1667, 0.5335], ["C", 0.6667, 0.5, 0.5335], ["C", 0.8333, 0.8333, 0.5335], ["C", 0.6667, 1.0, 0.5335], ["C", 0.8333, 0.3333, 0.5335], ["C", 0.0, 0.6667, 0.5335], ["C", 0.0, 0.1667, 0.5335], ["Si", 0.1667, 0.5, 0.4919], ["Si", 0.3333, 0.8333, 0.4919], ["Si", 0.1667, 1.0, 0.4919], ["Si", 0.3333, 0.3333, 0.4919], ["Si", 0.5, 0.6667, 0.4919], ["Si", 0.5, 0.1667, 0.4919], ["Si", 0.6667, 0.5, 0.4919], ["Si", 0.8333, 0.8333, 0.4919], ["Si", 0.6667, 1.0, 0.4919], ["Si", 0.8333, 0.3333, 0.4919], ["Si", 0.0, 0.6667, 0.4919], ["Si", 0.0, 0.1667, 0.4919], ["C", 0.1667, 0.6667, 0.478], ["C", 0.3333, 0.0, 0.478], ["C", 0.1667, 0.1667, 0.478], ["C", 0.3333, 0.5, 0.478], ["C", 0.5, 0.8333, 0.478], ["C", 0.5, 0.3333, 0.478], ["C", 0.6667, 0.6667, 0.478], ["C", 0.8333, 0.0, 0.478], ["C", 0.6667, 0.1667, 0.478], ["C", 0.8333, 0.5, 0.478], ["C", 0.0, 0.8333, 0.478], ["C", 0.0, 0.3333, 0.478], ["Si", 0.1667, 0.6667, 0.4365], ["Si", 0.3333, 0.0, 0.4365], ["Si", 0.1667, 0.1667, 0.4365], ["Si", 0.3333, 0.5, 0.4365], ["Si", 0.5, 0.8333, 0.4365], ["Si", 0.5, 0.3333, 0.4365], ["Si", 0.6667, 0.6667, 0.4365], ["Si", 0.8333, 0.0, 0.4365], ["Si", 0.6667, 0.1667, 0.4365], ["Si", 0.8333, 0.5, 0.4365], ["Si", 0.0, 0.8333, 0.4365], ["Si", 0.0, 0.3333, 0.4365], ["C", 1.0, 0.5, 0.4228], ["C", 0.1667, 0.8333, 0.4228], ["C", 0.0, 0.0, 0.4228], ["C", 0.1667, 0.3333, 0.4228], ["C", 0.3333, 0.6667, 0.4228], ["C", 0.3333, 0.1667, 0.4228], ["C", 0.5, 0.5, 0.4228], ["C", 0.6667, 0.8333, 0.4228], ["C", 0.5, 1.0, 0.4228], ["C", 0.6667, 0.3333, 0.4228], ["C", 0.8333, 0.6667, 0.4228], ["C", 0.8333, 0.1667, 0.4228], ["Si", 1.0, 0.5, 0.3812], ["Si", 0.1667, 0.8333, 0.3812], ["Si", 0.0, 0.0, 0.3812], ["Si", 0.1667, 0.3333, 0.3812], ["Si", 0.3333, 0.6667, 0.3812], ["Si", 0.3333, 0.1667, 0.3812], ["Si", 0.5, 0.5, 0.3812], ["Si", 0.6667, 0.8333, 0.3812], ["Si", 0.5, 1.0, 0.3812], ["Si", 0.6667, 0.3333, 0.3812], ["Si", 0.8333, 0.6667, 0.3812], ["Si", 0.8333, 0.1667, 0.3812], ["C", 0.1667, 0.6667, 0.3673], ["C", 0.3333, 0.0, 0.3673], ["C", 0.1667, 0.1667, 0.3673], ["C", 0.3333, 0.5, 0.3673], ["C", 0.5, 0.8333, 0.3673], ["C", 0.5, 0.3333, 0.3673], ["C", 0.6667, 0.6667, 0.3673], ["C", 0.8333, 0.0, 0.3673], ["C", 0.6667, 0.1667, 0.3673], ["C", 0.8333, 0.5, 0.3673], ["C", 0.0, 0.8333, 0.3673], ["C", 0.0, 0.3333, 0.3673], ["H", 0.1667, 0.6667, 0.3438], ["H", 0.3333, 0.0, 0.3438], ["H", 0.1667, 0.1667, 0.3438], ["H", 0.3333, 0.5, 0.3438], ["H", 0.5, 0.8333, 0.3438], ["H", 0.5, 0.3333, 0.3438], ["H", 0.6667, 0.6667, 0.3438], ["H", 0.8333, 0.0, 0.3438], ["H", 0.6667, 0.1667, 0.3438], ["H", 0.8333, 0.5, 0.3438], ["H", 0.0, 0.8333, 0.3438], ["H", 0.0, 0.3333, 0.3438], ["Si", 0.0021, 0.5002, 0.001], ["Si", 0.1698, 0.8367, 0.0007], ["Si", 0.9979, 0.9993, 0.9998], ["Si", 0.1679, 0.3318, 0.9996], ["Si", 0.3382, 0.668, 0.999], ["Si", 0.3301, 0.1658, 0.9996], ["Si", 0.5014, 0.5014, 0.999], ["Si", 0.6668, 0.8384, 0.9995], ["Si", 0.5004, 0.0009, 0.0005], ["Si", 0.6651, 0.3341, 0.0], ["Si", 0.8368, 0.6693, 0.0008], ["Si", 0.8319, 0.1712, 0.9992], ["C", 0.1701, 0.6685, 0.0134], ["C", 0.3349, 0.0023, 0.0136], ["C", 0.1657, 0.1659, 0.0139], ["C", 0.3345, 0.5002, 0.013], ["C", 0.5002, 0.835, 0.014], ["C", 0.4987, 0.3341, 0.0131], ["C", 0.6682, 0.6694, 0.0127], ["C", 0.833, 0.0036, 0.0132], ["C", 0.6657, 0.1682, 0.0139], ["C", 0.8334, 0.5001, 0.0137], ["C", 0.0018, 0.8347, 0.0144], ["C", 0.0016, 0.3338, 0.0135], ["Si", 0.1676, 0.667, 0.0551], ["Si", 0.3335, 0.0004, 0.0553], ["Si", 0.1664, 0.1665, 0.0552], ["Si", 0.3335, 0.4999, 0.0549], ["Si", 0.4999, 0.8335, 0.0553], ["Si", 0.4994, 0.3334, 0.055], ["Si", 0.6669, 0.6672, 0.0549], ["Si", 0.8332, 0.0009, 0.0549], ["Si", 0.6665, 0.1667, 0.0553], ["Si", 0.8331, 0.4998, 0.0553], ["Si", 0.0003, 0.8336, 0.0555], ["Si", 0.0003, 0.333, 0.0551], ["C", 0.1667, 0.5, 0.0691], ["C", 0.3333, 0.8333, 0.0691], ["C", 0.1667, 1.0, 0.0691], ["C", 0.3333, 0.3333, 0.0691], ["C", 0.5, 0.6667, 0.0691], ["C", 0.5, 0.1667, 0.0691], ["C", 0.6667, 0.5, 0.0691], ["C", 0.8333, 0.8333, 0.0691], ["C", 0.6667, 1.0, 0.0691], ["C", 0.8333, 0.3333, 0.0691], ["C", 0.0, 0.6667, 0.0691], ["C", 0.0, 0.1667, 0.0691], ["Si", 0.1667, 0.5, 0.1107], ["Si", 0.3333, 0.8333, 0.1107], ["Si", 0.1667, 1.0, 0.1107], ["Si", 0.3333, 0.3333, 0.1107], ["Si", 0.5, 0.6667, 0.1107], ["Si", 0.5, 0.1667, 0.1107], ["Si", 0.6667, 0.5, 0.1107], ["Si", 0.8333, 0.8333, 0.1107], ["Si", 0.6667, 1.0, 0.1107], ["Si", 0.8333, 0.3333, 0.1107], ["Si", 0.0, 0.6667, 0.1107], ["Si", 0.0, 0.1667, 0.1107], ["C", 0.1667, 0.6667, 0.1246], ["C", 0.3333, 0.0, 0.1246], ["C", 0.1667, 0.1667, 0.1246], ["C", 0.3333, 0.5, 0.1246], ["C", 0.5, 0.8333, 0.1246], ["C", 0.5, 0.3333, 0.1246], ["C", 0.6667, 0.6667, 0.1246], ["C", 0.8333, 0.0, 0.1246], ["C", 0.6667, 0.1667, 0.1246], ["C", 0.8333, 0.5, 0.1246], ["C", 0.0, 0.8333, 0.1246], ["C", 0.0, 0.3333, 0.1246], ["Si", 0.1667, 0.6667, 0.1661], ["Si", 0.3333, 0.0, 0.1661], ["Si", 0.1667, 0.1667, 0.1661], ["Si", 0.3333, 0.5, 0.1661], ["Si", 0.5, 0.8333, 0.1661], ["Si", 0.5, 0.3333, 0.1661], ["Si", 0.6667, 0.6667, 0.1661], ["Si", 0.8333, 0.0, 0.1661], ["Si", 0.6667, 0.1667, 0.1661], ["Si", 0.8333, 0.5, 0.1661], ["Si", 0.0, 0.8333, 0.1661], ["Si", 0.0, 0.3333, 0.1661], ["C", 1.0, 0.5, 0.1798], ["C", 0.1667, 0.8333, 0.1798], ["C", 0.0, 0.0, 0.1798], ["C", 0.1667, 0.3333, 0.1798], ["C", 0.3333, 0.6667, 0.1798], ["C", 0.3333, 0.1667, 0.1798], ["C", 0.5, 0.5, 0.1798], ["C", 0.6667, 0.8333, 0.1798], ["C", 0.5, 1.0, 0.1798], ["C", 0.6667, 0.3333, 0.1798], ["C", 0.8333, 0.6667, 0.1798], ["C", 0.8333, 0.1667, 0.1798], ["Si", 1.0, 0.5, 0.2215], ["Si", 0.1667, 0.8333, 0.2215], ["Si", 0.0, 0.0, 0.2215], ["Si", 0.1667, 0.3333, 0.2215], ["Si", 0.3333, 0.6667, 0.2215], ["Si", 0.3333, 0.1667, 0.2215], ["Si", 0.5, 0.5, 0.2215], ["Si", 0.6667, 0.8333, 0.2215], ["Si", 0.5, 1.0, 0.2215], ["Si", 0.6667, 0.3333, 0.2215], ["Si", 0.8333, 0.6667, 0.2215], ["Si", 0.8333, 0.1667, 0.2215], ["C", 0.1667, 0.6667, 0.2353], ["C", 0.3333, 0.0, 0.2353], ["C", 0.1667, 0.1667, 0.2353], ["C", 0.3333, 0.5, 0.2353], ["C", 0.5, 0.8333, 0.2353], ["C", 0.5, 0.3333, 0.2353], ["C", 0.6667, 0.6667, 0.2353], ["C", 0.8333, 0.0, 0.2353], ["C", 0.6667, 0.1667, 0.2353], ["C", 0.8333, 0.5, 0.2353], ["C", 0.0, 0.8333, 0.2353], ["C", 0.0, 0.3333, 0.2353], ["H", 0.1667, 0.6667, 0.2589], ["H", 0.3333, 0.0, 0.2589], ["H", 0.1667, 0.1667, 0.2589], ["H", 0.3333, 0.5, 0.2589], ["H", 0.5, 0.8333, 0.2589], ["H", 0.5, 0.3333, 0.2589], ["H", 0.6667, 0.6667, 0.2589], ["H", 0.8333, 0.0, 0.2589], ["H", 0.6667, 0.1667, 0.2589], ["H", 0.8333, 0.5, 0.2589], ["H", 0.0, 0.8333, 0.2589], ["H", 0.0, 0.3333, 0.2589], ["O", 0.1496, 0.8235, 0.6389], ["Y", 0.6746, 0.0075, 0.6698], ["O", 0.8502, 0.5598, 0.8554], ["O", 0.3661, 0.4794, 0.7993], ["O", 0.8249, 0.1942, 0.9635], ["O", 0.5319, 0.358, 0.854], ["Ga", 0.6313, 0.2162, 0.725], ["O", 0.2325, 0.2449, 0.8571], ["O", 0.6137, 0.9941, 0.8557], ["O", 0.994, 0.9936, 0.9643], ["Ga", 0.8245, 0.4942, 0.8935], ["O", 0.5006, 0.1805, 0.92], ["Ga", 0.3757, 0.5386, 0.9339], ["O", 0.4211, 0.679, 0.755], ["O", 0.4953, 0.2425, 0.7435], ["Ga", 0.9239, 0.4342, 0.7269], ["Ga", 0.2942, 0.2941, 0.6676], ["O", 0.6487, 0.8335, 0.6399], ["Ga", 0.5106, 0.8539, 0.9373], ["Ga", 0.6831, 0.497, 0.832], ["Ga", 0.8029, 0.582, 0.7735], ["O", 0.4291, 0.0206, 0.8085], ["O", 0.7561, 0.1028, 0.7981], ["O", 0.3269, 0.657, 0.6378], ["O", 0.4199, 0.5644, 0.861], ["O", 0.6513, 0.3171, 0.6382], ["O", 0.1672, 0.3281, 0.6385], ["O", 0.9155, 0.2005, 0.8618], ["O", 0.0784, 0.293, 0.806], ["Ga", 0.7295, 0.7745, 0.7262], ["O", 0.1693, 0.6242, 0.803], ["O", 0.1719, 0.8366, 0.9641], ["O", 0.3675, 0.7639, 0.6936], ["O", 0.8992, 0.9746, 0.8287], ["Y", 0.034, 0.0357, 0.8753], ["O", 0.0111, 0.6327, 0.9105], ["Ga", 0.7437, 0.1281, 0.882], ["Ga", 0.5344, 0.365, 0.9347], ["Ga", 0.2078, 0.6784, 0.8995], ["O", 0.4658, 0.3053, 0.6841], ["O", 0.3169, 0.1567, 0.9632], ["O", 0.2534, 0.8036, 0.7472], ["Ga", 0.489, 0.1668, 0.6602], ["O", 0.5023, 0.002, 0.9637], ["Y", 0.4694, 0.4199, 0.7289], ["O", 0.3621, 0.6731, 0.963], ["O", 0.1298, 0.1843, 0.6908], ["O", 0.0286, 0.4009, 0.6913], ["Ga", 0.3262, 0.0095, 0.9311], ["Ga", 0.5256, 0.6518, 0.7882], ["O", 0.53, 0.7939, 0.8129], ["Ga", 0.2287, 0.6307, 0.7658], ["Y", 0.7458, 0.7515, 0.9299], ["Ga", 0.2295, 0.2932, 0.7863], ["O", 0.2494, 0.3118, 0.7463], ["O", 0.7166, 0.4319, 0.7979], ["Ga", 0.8362, 0.8432, 0.7994], ["O", 0.8113, 0.8476, 0.8877], ["Ga", 0.1365, 0.3421, 0.7183], ["O", 0.655, 0.3282, 0.9636], ["O", 0.5668, 0.0132, 0.7478], ["Ga", 0.0067, 0.3292, 0.6548], ["Y", 0.6144, 0.7769, 0.8602], ["O", 0.1497, 0.9339, 0.8504], ["Ga", 0.1426, 0.1342, 0.9413], ["Y", 0.4818, 0.6563, 0.6724], ["Y", 0.0074, 0.3361, 0.9306], ["Y", 0.0664, 0.7221, 0.8324], ["Ga", 0.0326, 0.043, 0.7191], ["O", 0.7825, 0.8949, 0.7628], ["O", 0.9321, 0.6042, 0.744], ["O", 0.1767, 0.0199, 0.9139], ["Y", 0.3501, 0.0445, 0.7655], ["O", 0.3858, 0.3818, 0.9148], ["O", 0.5006, 0.498, 0.6397], ["O", 0.2762, 0.156, 0.7953], ["O", 0.1687, 0.3229, 0.9633], ["Y", 0.3455, 0.1296, 0.838], ["O", 0.661, 0.8446, 0.9637], ["Ga", 0.0141, 0.6721, 0.9493], ["O", 0.0034, 0.4887, 0.6378], ["O", 0.8018, 0.3106, 0.9047], ["O", 0.7606, 0.3992, 0.7039], ["O", 0.6307, 0.6097, 0.7001], ["O", 0.0484, 0.7493, 0.6913], ["O", 0.5644, 0.1077, 0.6907], ["O", 0.8436, 0.1724, 0.6392], ["O", 0.1784, 0.6441, 0.8609], ["O", 0.6615, 0.0285, 0.9167], ["O", 0.3212, 0.4524, 0.6935], ["O", 0.0359, 0.1683, 0.9138], ["Y", 0.1717, 0.6676, 0.6687], ["O", 0.506, 0.501, 0.9623], ["Ga", 0.0799, 0.7843, 0.7314], ["O", 0.3288, 0.1643, 0.6392], ["Ga", 0.6583, 0.1746, 0.9401], ["O", 0.7973, 0.265, 0.7463], ["O", 0.5261, 0.71, 0.9148], ["O", 0.8948, 0.8744, 0.6998], ["O", 0.8428, 0.6748, 0.6401], ["O", 0.6773, 0.67, 0.8199], ["Ga", 0.912, 0.1528, 0.8228], ["Ga", 0.3972, 0.3928, 0.8741], ["Ga", 0.9848, 0.8385, 0.6634], ["O", 0.1091, 0.4806, 0.7413], ["O", 0.2112, 0.5194, 0.9145], ["O", 0.0062, 0.507, 0.9647], ["O", 0.853, 0.675, 0.9643], ["O", 0.3451, 0.8513, 0.9165], ["O", 0.1326, 0.972, 0.7397], ["Ga", 0.4612, 0.8353, 0.7291], ["O", 0.9961, 0.9839, 0.6398], ["O", 0.6921, 0.5207, 0.9142], ["Y", 0.6964, 0.4936, 0.6703], ["O", 0.9528, 0.148, 0.7338], ["Ga", 0.5735, 0.9828, 0.815], ["Y", 0.2225, 0.494, 0.8346], ["Ga", 0.7813, 0.0851, 0.7574], ["O", 0.6312, 0.8578, 0.7073], ["O", 0.9409, 0.7518, 0.793], ["O", 0.5042, 0.0125, 0.6386], ["O", 0.6494, 0.6138, 0.758]]}, "definitions": "The barrier for holes is the channel's valence edge less the insulator's, and that for electrons is the insulator's conduction edge less the channel's. By our own rule, the glass's valence edge passes over one filled level for every 20 anions, which in oxides usually puts it 0.2 to 0.7 eV under the highest, and with nitrogen can put it further. Its conduction edge passes over up to as many empty levels that are spread over fewer than ten atoms.", "run_times": ["r²SCAN and HSE06 on the channel's crystal (8 atoms): 8 s on 16 vCPUs (Intel Xeon).", "melt, quench and vibrations of the glass with PET-MAD, 6 runs (115 atoms): 2,493 to 2,581 s each on 4 vCPUs (AMD EPYC).", "r²SCAN relaxation of the glass in the DFT code, 6 runs (115 atoms): 159 to 598 s each on 16 vCPUs (AMD EPYC, Intel Xeon).", "levels of the glass in the DFT code, once with HSE06 and twice with dielectric-dependent PBE0, 6 runs (115 atoms): 374 to 650 s each on 16 vCPUs (AMD EPYC).", "melt and quench of the insulator on the channel with PET-MAD, 10 runs (290 atoms): 979 to 1,820 s each on 16 vCPUs (AMD EPYC, Intel Xeon).", "r²SCAN relaxation of the stack in the DFT code, 10 runs (386 atoms): 219 to 975 s each on 16 vCPUs (Intel Xeon)."]}